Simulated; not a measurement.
{"formula": "MnPd4Zn3", "space_group": "Pmmm", "property": "relaxed structure and formation energy", "method": {"name": "r²SCAN", "program": "dft", "known_error": "On magnetic metals in our tests, it missed measured formation enthalpies by 0.08 eV per atom and volumes by 2% on average. Its competing phases and elements may have used any of our builds. Put on one zero, their energies agreed within 0.13 meV per atom in nine of ten, but about one magnetic run in fifty ended in another state."}, "notes": ["A learned potential took the relaxation's first steps, and DFT finished it. No distortion of lower symmetry was looked for, except any that an order of spins or orbitals brings, so the crystal may be unstable against one.", "The hull is built from a list of measured and predicted phases of these elements, in the same method. Most of those were relaxed by a learned potential and then loosely by DFT, which in a few left the potential's cell as it was.", "In our tests the cohesive energies of 22 transition metals missed by 0.4 eV per atom on average, and a compound carries its elements' errors in proportion.", "The states at the Fermi level are averaged over about 0.1 eV.", "A label such as Pd1 counts that element's sites, in the structure's order.", "The formation energy is relative to antiferromagnetic δ-Mn (lower in r²SCAN than its usual form), fcc Pd (ferromagnetic in r²SCAN, unlike the real metal; the moments lower that metal by about 10 meV per Pd atom) and hcp Zn.", "Our list of phases has no other structure of this formula, so none was compared.", "r²SCAN can give a metal moments that are too large, or that the real one lacks, and can choose the wrong order."], "structure": {"cell": {"a": 3.397, "b": 4.092, "c": 8.166}, "sites": [["Mn", "1a", 0, 0, 0], ["Pd", "1f", 0.5, 0.5, 0], ["Pd", "1h", 0.5, 0.5, 0.5], ["Pd", "2s", 0.5, 0, 0.2537], ["Zn", "1c", 0, 0, 0.5], ["Zn", "2r", 0, 0.5, 0.2498]], "relaxed_in": "r²SCAN", "before_relaxation": {"source": "a calculated one from the Alexandria database", "space_group": "Pmmm", "cell": {"a": 3.454, "b": 4.116, "c": 8.225}, "sites": [["Mn", "1a", 0, 0, 0], ["Pd", "1f", 0.5, 0.5, 0], ["Pd", "1h", 0.5, 0.5, 0.5], ["Pd", "2s", 0.5, 0, 0.2521], ["Zn", "1c", 0, 0, 0.5], ["Zn", "2r", 0, 0.5, 0.2477]]}}, "values": {"formation_energy_eV_per_atom": -0.568, "energy_above_hull_meV_per_atom": 15, "cohesive_energy_eV_per_atom": 3.57, "band_gap_eV": 0.0, "states_at_fermi_level_per_eV_per_atom": 0.23, "unenhanced_sommerfeld_coefficient_mJ_per_K2_per_mol_of_atoms": 0.54, "density_g_per_cm3": 9.9, "volume_Å3_per_atom": 14.19, "magnetic_order": "ferromagnetic", "kind_of_order_is_decided_in_this_method": true, "net_moment_μB_per_formula_unit": 4.71, "dimensions_of_bonding": 3, "is_polar": false, "nearest_neighbours_Å": {"Pd–Zn": 2.63, "Mn–Pd": 2.66}, "neighbours": {"Mn": "8 Pd (4 at 2.66 and 4 at 2.68 Å) and 4 Zn at 2.89 Å [cuboctahedron]", "Pd1": "4 Zn at 2.65 Å, 4 Mn at 2.66 Å and 4 Pd at 2.91 Å [cuboctahedron]", "Pd2": "8 Zn at 2.66 Å and 4 Pd at 2.87 Å [cuboctahedron]", "Pd3": "6 Zn (2 at 2.63 and 4 at 2.66 Å), 2 Mn at 2.68 Å and 4 Pd (2 at 2.87 and 2 at 2.91 Å) [cuboctahedron]", "Zn1": "8 Pd (4 at 2.63 and 4 at 2.66 Å) and 4 Zn at 2.89 Å [cuboctahedron]", "Zn2": "8 Pd (2 at 2.65 and 6 at 2.66 Å), 2 Mn at 2.89 Å and 2 Zn at 2.89 Å [cuboctahedron]"}, "shortest_distances_of_other_pairs_Å": {"Mn–Mn": 3.4}, "lowest_mixture_of_other_formulas": [{"formula": "PdZn", "space_group": "P4/mmm", "share_of_atoms": 0.75, "formation_energy_eV_per_atom": -0.596, "structure_is_from": "the Materials Project"}, {"formula": "MnPd", "space_group": "P4/mmm", "share_of_atoms": 0.25, "formation_energy_eV_per_atom": -0.544, "structure_is_from": "the Materials Project"}], "energy_above_that_mixture_meV_per_atom": 15}, "run_times": {"relaxation_and_ground_state": ["The learned potential PET-OMat, first guess at the structure, which DFT may not use (8 atoms): 8 s on 4 vCPUs (Intel Xeon).", "r²SCAN single point, 8 runs (spin-polarised): from 10 s (8 atoms, 288 k-points, light settings) to 40 s (16 atoms, 126 k-points, light settings) on 4 vCPUs, summing to 2.7 min.", "r²SCAN single point, 10 runs (spin-polarised): from 8 s (16 atoms, 160 k-points, light settings) to 55 s (32 atoms, 72 k-points, light settings) on 16 vCPUs, summing to 3.1 min.", "r²SCAN relaxation, 2 runs (spin-polarised): 19 s (8 atoms, 336 k-points, 5 steps) and 50 s (16 atoms, 396 k-points, 4 steps) on 16 vCPUs (Intel Xeon).", "r²SCAN single point (16 atoms, 396 k-points, spin-polarised): 2.1 min on 16 vCPUs (Intel Xeon).", "r²SCAN relaxation (16 atoms, 396 k-points, spin-polarised, 5 steps): 14 min on 32 vCPUs (Intel Xeon).", "r²SCAN single point with band energies (8 atoms, 792 k-points, bands at 338 k-points, spin-polarised): 25 s on 16 vCPUs (Intel Xeon).", "Together these used 9.3 vCPU-hours."]}}